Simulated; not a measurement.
{"formula": "Co2FeGe", "space_group": "Fm-3m", "property": "lattice thermal conductivity", "of": {"temperature_K": 300}, "method": {"name": "the phonons' Boltzmann equation with three-phonon, four-phonon and isotope scattering but none by electrons or spins, and wave-like tunnelling between branches, on forces from r²SCAN", "program": "The DFT code, phono3py 4.13 and FourPhonon 1.3, with our own scripts for the force constants", "known_error": "In our test on six metals, against the lattice's part in published calculations that have the electrons' scattering, three came within 15% and three were about 2 to 4 times too high, and four carbides and nitrides that we checked for their high values were 4 to 9 times too high."}, "notes": ["The crystal is taken as perfectly ordered, and any mixing of its elements on one kind of site, as in a solid solution, would usually lower the conductivity, and greatly if their masses differ widely.", "The conductivity is a mean over directions, for the perfect lattice as it is at 0 K, whether or not that survives to this temperature.", "The force constants were fitted to the forces in 72 randomly displaced supercells, without the long-range forces of Born charges, which need a gap.", "The forces are those of its ferromagnetic order at 0 K. Heat that the spins carry is left out, and so is their scattering of phonons.", "In r²SCAN the crystal has no gap, or one of under 0.1 eV. Heat that electrons carry, which is most of a good metal's, is left out, and so is their scattering of phonons. In our test, InAs, InSb and black phosphorus, whose calculated gaps are under 0.1 eV, came within 13% of their measured conductivities. Cu, TiC and θ-TaN came within 15% of the lattice's part in published calculations that have that scattering, but W was 4 times as high. Al was about 2 to 3.5 times as high as published even without it.", "The strongest bonds set the cubic forces' share, which says little of a loosely held atom.", "The carriers' medians are weighted by the heat that each mode carries, and that of the free path needn't be the product of the other two. These medians follow whichever modes still carry the heat, so more scattering can raise them.", "Branches are counted from the lowest at each wavevector.", "The phonons' mesh has 3,375 wavevectors, and a listed mode's share of the heat is that of all its equivalent wavevectors together. The modes nearest Γ also stand for the longer waves that the mesh misses, so their shares, and those of the lowest frequencies, depend on the mesh. The four-phonon rates are sampled at random, so the lifetime and share of a mode that is scattered mostly that way can be far off.", "Tunnelling between branches is in the conductivity, and is left out of the shares of the heat and of the medians. Tunnelling isn't calculated again for any figure in grains, with one isotope or without four-phonon scattering.", "The grains' walls are taken to scatter every phonon.", "The heat capacity and the diffusivity too are the vibrations' alone.", "The supercells' electrons are smeared by 0.2 eV, which weakens any anomaly that comes from the Fermi surface.", "Wavevectors q are in the reciprocal axes of the conventional cell.", "The remaining notes are on the crystal's structure and ground state.", "r²SCAN can give a metal moments that are too large, or that the real one lacks, and can choose the wrong order."], "values": {"conductivity_W_per_m_K": 30, "isotopically_pure_conductivity_W_per_m_K": 32, "conductivity_in_100_nm_grains_W_per_m_K": 22, "lattice_thermal_diffusivity_mm2_per_s": 9.1, "isochoric_heat_capacity_MJ_per_m3_K": 3.27, "heat_carriers": {"median_free_path_nm": 23, "median_speed_km_per_s": 2.5, "median_lifetime_ps": 9.3, "percent_of_heat_capacity_that_carries_half_the_heat": 11}, "frequency_below_which_heat_is_carried_cm-1": {"50%": 166, "90%": 237}, "percent_of_heat_by_frequency_cm-1": {"0 to 25": 2, "25 to 50": 9, "50 to 75": 4, "75 to 100": 7, "100 to 125": 9, "125 to 150": 12, "150 to 175": 10, "175 to 200": 12, "200 to 225": 18, "225 to 250": 12, "over 250": 5}, "percent_of_heat_by_branch": {"1": 19, "2": 13, "3": 19, "4": 7, "5": 7, "6": 9, "7 to 12": 26}, "modes_that_carry_the_most_heat": [{"branch": 3, "at": "q = (2/15, 0, 0)", "equivalent_wavevectors": 6, "frequency_cm-1": 45, "speed_km_per_s": 5.7, "lifetime_ps": 88, "percent_of_heat": 2.6}, {"branch": 3, "at": "q = (1/15, 1/15, 1/15)", "equivalent_wavevectors": 8, "frequency_cm-1": 44, "speed_km_per_s": 6.5, "lifetime_ps": 37, "percent_of_heat": 2.0}, {"branch": 1, "at": "q = (1/15, 1/15, 1/15)", "equivalent_wavevectors": 8, "frequency_cm-1": 21, "speed_km_per_s": 3.2, "lifetime_ps": 86, "percent_of_heat": 1.1}, {"branch": 2, "at": "q = (1/15, 1/15, 1/15)", "equivalent_wavevectors": 8, "frequency_cm-1": 21, "speed_km_per_s": 3.2, "lifetime_ps": 86, "percent_of_heat": 1.1}, {"branch": 3, "at": "q = (1/5, 1/15, 1/15)", "equivalent_wavevectors": 24, "frequency_cm-1": 79, "speed_km_per_s": 5.9, "lifetime_ps": 11, "percent_of_heat": 1.1}, {"branch": 3, "at": "q = (1/3, 1/5, 1/15)", "equivalent_wavevectors": 48, "frequency_cm-1": 137, "speed_km_per_s": 5.2, "lifetime_ps": 7.6, "percent_of_heat": 1.1}, {"branch": 1, "at": "q = (2/15, 2/15, 0)", "equivalent_wavevectors": 12, "frequency_cm-1": 31, "speed_km_per_s": 2.7, "lifetime_ps": 84, "percent_of_heat": 0.9}, {"branch": 5, "at": "q = (7/15, 1/3, 1/15)", "equivalent_wavevectors": 48, "frequency_cm-1": 192, "speed_km_per_s": 3.8, "lifetime_ps": 11, "percent_of_heat": 0.9}], "heat_capacity_weighted_anharmonic_linewidth_percent_of_frequency": 0.46, "cubic_forces_at_classical_thermal_displacements_percent_of_harmonic": 15, "four_phonon_percent_of_heat_carrying_phonons_scattering": 17, "tunnelling_percent_of_conductivity": 1}, "structure": {"cell": {"a": 5.703}, "sites": [["Co", "8c", 0.25, 0.25, 0.25], ["Fe", "4a", 0, 0, 0], ["Ge", "4b", 0.5, 0.5, 0.5]], "relaxed_in": "r²SCAN", "starting_structure": "a calculated one from the Materials Project"}, "ground_state": {"method": "r²SCAN", "program": "dft", "energy_above_hull_meV_per_atom": 0, "magnetic_order": "ferromagnetic"}, "notes_on_the_results": {"notes": ["The conductivity would be 30% higher without four-phonon scattering, and 10% lower in the relaxation-time approximation.", "Our own correction for the longest sound waves, which phono3py's mesh samples poorly, gives 4% of the conductivity.", "A separate calculation of its harmonic spectrum, by frozen waves, found no imaginary mode at its own wavevectors."]}, "run_times": {"this_property": ["Drawing of randomly displaced supercells: 1 s on 4 vCPUs (Intel Xeon).", "r²SCAN single point, 76 runs (spin-polarised): from 56 s (16 atoms, 96 k-points) to 12 min (32 atoms, 120 k-points) on 16 vCPUs, summing to 3.0 h.", "phono3py and FourPhonon, phonon Boltzmann transport with three-phonon scattering and randomly sampled four-phonon processes, after a fit of force constants to given forces (4 atoms, 3,375 three-phonon q-points): 87 s on 16 vCPUs (Intel Xeon).", "Together these used 49 vCPU-hours."]}}